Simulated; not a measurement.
{"formula": "YMnSi", "space_group": "Pnma", "property": "altermagnetism and spin splitting", "method": {"name": "r²SCAN", "program": "dft", "known_error": "Its classing of a given order agreed with a second analysis for all 137 antiferromagnets in our tests, so it is as sure as the calculated order and structure."}, "notes": ["In the calculated order, spins are opposed in all of the Mn–Mn pairs at 3.05 Å and in none at 4.12 Å. The real crystal's pattern can be another.", "The remaining notes are on the crystal's structure and ground state.", "A non-collinear magnetic order, of which none was calculated, may be lower.", "r²SCAN can give a metal moments that are too large, or that the real one lacks, and can choose the wrong order.", "r²SCAN's large moments on Mn made several metals' volumes over 5% too large in our tests."], "caution": "The crystal's structure or ground state is in some doubt; see the notes after the results.", "structure": {"cell": {"a": 6.983, "b": 4.123, "c": 7.997}, "sites": [["Y", "4c", 0.018, 0.25, 0.1836], ["Mn", "4c", 0.1445, 0.25, 0.5619], ["Si", "4c", 0.2795, 0.25, 0.8864]], "relaxed_in": "r²SCAN", "starting_structure": "a calculated one from the Materials Cloud three-dimensional crystals database, as copied in the data set Massive Atomic Diversity"}, "values": {"is_altermagnet": false, "largest_spin_moment_within_a_sphere_μB": 3.65, "best_other_order_less_best_altermagnet_meV_per_magnetic_atom": -27}, "ground_state": {"method": "r²SCAN", "program": "dft", "energy_above_hull_meV_per_atom": 16, "magnetic_order": "antiferromagnetic"}, "notes_on_the_results": {"notes": ["It isn't an altermagnet, since an inversion takes one spin's atoms to the other's, which makes the two spins' bands the same at every k-point. Of the orders that were searched, the best altermagnet lies 27 meV per Mn higher. That compares the best order of each sort on the structure and k-points of the search's rougher runs, and so leaves out what each gains by relaxing.", "The remaining notes are on the crystal's structure and ground state.", "The crystal lies 16 meV per atom above another structure of this formula, one from the Materials Project in space group P4/nmm."]}}